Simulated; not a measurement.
{"formula": "WFe4Zn", "space_group": "F-43m", "property": "magnetic ground state among collinear orders", "method": {"name": "r²SCAN", "program": "dft", "known_error": "On metals of V to Ni other than oxides and halides in our tests, it told rightly whether a magnet has a net moment or is an antiferromagnet in 82 of 96, made strong magnets' net moments 14% too large on average, and gave moments to 13 of 22 that have no magnetic order. Its competing phases and elements may have used any of our builds. Put on one zero, their energies agreed within 0.13 meV per atom in nine of ten, but about one magnetic run in fifty ended in another state."}, "notes": ["The moments are spins alone, and a site's is that within a sphere whose radius is about 0.4 of its atom's shortest bond.", "The values with spin–orbit coupling rest on a further run, with no atom moved and the spins started along c. All the others leave it out.", "The polarisation is averaged over about 0.1 eV.", "Moments that are too large can reverse the polarisation's sign, as they do in iron.", "r²SCAN puts the magnetic metals Cr, Fe and Co too low in energy beside many of their compounds, so one that has been made can seem unstable, most of all where that element is among its competing phases.", "In our tests r²SCAN made most magnetic metals' net moments too large, a few by over half. A weak moment can be several times too large, and even a large one may not be real.", "The magnetic orders were compared without spin–orbit coupling, which is strong on W, and can change which is lowest."], "caution": "Some of these results are doubtful; see the notes after them.", "values": {"magnetic_order": "ferrimagnetic", "kind_of_order_is_decided_in_this_method": true, "net_moment_μB_per_formula_unit": 7.75, "magnetisation_T": 1.21, "site_moments_μB": {"W": -0.94, "Fe": 2.33, "Zn": -0.07}, "spin_polarisation_at_fermi_level_percent": 28, "with_spin_orbit": {"sizes_of_spin_moments_μB": {"W": 0.93, "Fe": 2.32}, "net_spin_moment_μB_per_formula_unit": 7.75}, "without_it_on_the_same_k_points": {"sizes_of_spin_moments_μB": {"W": 0.95, "Fe": 2.32}, "net_spin_moment_μB_per_formula_unit": 7.73}, "list_of_orders": [{"order": "the ground state's order (spins opposed in none of the Fe–Fe pairs at 2.36 Å, none at 2.37 Å and all of the Fe–W pairs at 2.78 Å)", "energy_meV_per_magnetic_atom": 0}, {"order": "spins opposed in half of the Fe–Fe pairs at 2.36 Å, none at 2.37 Å and 3/4 of the Fe–W pairs at 2.78 Å (0.4 μB on W)", "energy_meV_per_magnetic_atom": 100}, {"order": "spins opposed in 2/3 of the Fe–Fe pairs at 2.36 Å and none at 2.37 Å (no moment on W)", "energy_meV_per_magnetic_atom": 156}]}, "structure": {"cell": {"a": 6.692}, "sites": [["W", "4a", 0, 0, 0], ["Fe", "16e", 0.6246, 0.6246, 0.6246], ["Zn", "4c", 0.25, 0.25, 0.25]], "relaxed_in": "r²SCAN", "starting_structure": "a calculated one from the Alexandria database"}, "ground_state": {"method": "r²SCAN", "program": "dft", "energy_above_hull_meV_per_atom": 194}, "notes_on_the_results": {"notes": ["By their coarse meshes of k-points, the list's energies can be several meV off.", "This is the lowest state found from 15 collinear starts. The list's distances and energies, per Fe, are from rougher runs with fewer k-points, on the structure relaxed from parallel spins. Some spins of a parallel start turned over by themselves, so there is no relaxed parallel state to compare with. The list leaves out further states, from +202 up."]}}